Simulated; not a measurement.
{"formula": "Ca4Ag3Bi", "space_group": "R-3m", "property": "surface energy and work function", "of": {"face": "(1 0 -1 1)", "terminations": ["Ag, with Ca at 0.54 Å beneath it as cut", "Ca, with Ag at 0.64 Å beneath it as cut"]}, "method": {"name": "r²SCAN on a slab", "program": "dft", "known_error": "In our r²SCAN tests, work functions were 0.2 eV too low on average and up to 0.7 (37 faces of 16 crystals), and five elements' mean surface energies within 21% of measurement; compounds' are untested."}, "notes": ["The surface stress is rough: in our test on one face of a metal, it went from 0.8 to 1.9 N/m with the mesh and the thickness.", "The cut breaks 20.8 Ca–Ag (3.11 to 3.31 Å), 8.3 Ca–Ca (3.71 to 3.92 Å), 6.2 Ag–Ag (3.56 Å) and 4.2 Ca–Bi (3.26 Å) bonds per nm², for the two new faces together.", "The slab's two sides differ, so its energy and stress are their means, and any pair of numbers is in the order of the terminations.", "The slab is bare and stoichiometric. A learned potential (PET-OMat) chose its cut and starting positions, from which r²SCAN relaxed it, with its middle held. A reconstruction may have been missed, and no other thickness was tried.", "The values leave out spin–orbit coupling."], "caution": "Some of these results are doubtful; see the notes after them.", "structure": {"cell": {"a": 5.207, "c": 27.351}, "sites": [["Ca", "6c", 0, 0, 0.1205], ["Ca", "6c", 0, 0, 0.3742], ["Ag", "3a", 0, 0, 0], ["Ag", "6c", 0, 0, 0.2634], ["Bi", "3b", 0, 0, 0.5]], "relaxed_in": "r²SCAN", "starting_structure": "a calculated one from the Alexandria database", "slab": {"atoms": 24, "thickness_A": 13.3, "surface_cell": {"a": 5.21, "b": 9.6, "gamma": 105.7}}}, "values": {"mean_surface_energy_J_per_m2": 0.77, "work_function_eV": [2.86, 2.75], "mean_tensile_surface_stress_averaged_over_directions_N_per_m": 0.3, "outer_atoms_move_out_from_slab_middle_A": [{"Ag": -0.37}, {"Ca": -0.15}]}, "ground_state": {"method": "r²SCAN", "program": "dft", "energy_above_hull_meV_per_atom": 65, "magnetic_order": "none"}, "notes_on_the_results": {"notes": ["Another cut of this face gives 0.77 J/m², as the mean of its two sides.", "Another cut of this face, which the learned potential puts about as low or lower, wasn't calculated to the end or failed a check."]}, "run_times": {"this_property": ["The learned potential PET-OMat, first guess at the structure, which DFT may not use (8 atoms): 8 s on 4 vCPUs (AMD EPYC).", "The learned potential PET-OMat, screening and relaxations of candidate slabs, 3 runs (at most 112 atoms): from 32 s (1 face) to 2.5 min (14 faces) on 16 vCPUs (AMD EPYC), summing to 3.6 min.", "r²SCAN relaxation in a fixed cell, 6 runs (cell with vacuum): from 10 s (16 atoms, 49 k-points, 5 steps) to 2.0 min (48 atoms, 16 k-points, 11 steps) on 16 vCPUs (AMD EPYC), summing to 4.9 min.", "r²SCAN single point, 11 runs: from 10 s (16 atoms, 121 k-points, cell with vacuum) to 67 s (48 atoms, 36 k-points, cell with vacuum) on 16 vCPUs (AMD EPYC), summing to 6.6 min.", "Together these used 4.0 vCPU-hours.", "These runs were for 6 cuts of its faces together."]}}